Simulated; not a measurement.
{"formula": "V2Pd6Zn", "space_group": "Fmmm", "property": "Bader charges", "method": {"name": "r²SCAN, with Bader's analysis of the density", "program": "our DFT code", "known_error": "In our tests on over 100 crystals, our DFT code's and VASP's mean charges of an element differed by 0.01 e in the median, and by about 0.3 e at most, in perchlorates, where our DFT code's match a calculation with all the electrons."}, "notes": ["Sites are numbered by element in the order of the structure's list, and are given only where an element's atoms differ by 0.05 e or more.", "A Bader charge is not an oxidation state: in a salt it's usually smaller, and in an alloy it also counts how the atoms share the space.", "Our own script averages the atoms' charges, and gives any maximum of the density on a bond between two like atoms of a non-metal or metalloid to those atoms.", "Electrons between the atoms, as in an electride, count as an atom's unless the density has a maximum there."], "caution": "The crystal's structure or ground state is in some doubt; see the notes after the results.", "values": {"mean_charges_e": {"V": 1.28, "Pd": -0.51, "Zn": 0.47}, "charges_of_unlike_sites_e": {"Pd1": -0.44, "Pd2": -0.54}, "mean_basin_volumes_Å3": {"V": 9.8, "Pd": 16.8, "Zn": 11.2}}, "structure": {"cell": {"a": 4.469, "b": 8.783, "c": 13.409}, "sites": [["V", "8i", 0, 0, 0.3368], ["Pd", "8h", 0, 0.3427, 0], ["Pd", "16m", 0, 0.1556, 0.169], ["Zn", "4a", 0, 0, 0]], "relaxed_in": "r²SCAN", "starting_structure": "a calculated one from the Alexandria database"}, "ground_state": {"method": "r²SCAN", "program": "our DFT code", "energy_above_hull_meV_per_atom": 99, "magnetic_order": "antiferromagnetic"}, "notes_on_the_results": {"notes": ["The remaining notes are on the crystal's structure and ground state.", "Only some starts reach its moments, and DFT often gives such a metal moments that the real one lacks, so this one's may not be real."]}, "run_times": {"this_property": ["Our DFT code, r²SCAN single point with Bader charges (18 atoms, 384 k-points, spin-polarised): 1.9 min on 16 vCPUs (Intel Xeon)."]}}